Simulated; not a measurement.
{"formula": "Bi14O16(SeO4)5", "space_group": "C2", "property": "relaxed structure and formation energy", "method": {"name": "r²SCAN", "program": "dft", "known_error": "On oxides and halides in our tests, it missed measured formation enthalpies by 0.07 eV per atom and volumes by 1% on average. Its competing phases and elements may have used any of our builds. Put on one zero, their energies agreed within 0.13 meV per atom in nine of ten, but about one magnetic run in fifty ended in another state."}, "notes": ["A learned potential took the relaxation's first steps, and DFT finished it. No distortion of lower symmetry was looked for, except any that an order of spins or orbitals brings, so the crystal may be unstable against one.", "The values with spin–orbit coupling rest on a further run, with no atom moved. All the others leave it out. In our tests on four compounds of Pb, formation energies lay 0.12 eV per atom below measured enthalpies on average without the coupling, and 0.03 below with it.", "The hull is built from a list of measured and predicted phases of these elements, in the same method. Most of those were relaxed by a learned potential and then loosely by DFT, which in a few left the potential's cell as it was.", "Without spin–orbit coupling, which lowers free atoms of Tl, Pb, Bi and Po, the cohesive energy is too high.", "A label such as Bi1 counts that element's sites, in the structure's order.", "The formation energy is relative to rhombohedral Bi, trigonal Se and O₂ molecules.", "Our list of phases has no other structure of this formula, so none was compared.", "With spin–orbit coupling a gap in r²SCAN is usually too narrow, so it needn't be nearer the real one than the gap without."], "caution": "Some of these results are doubtful; see the notes after them.", "values": {"formation_energy_eV_per_atom": -1.154, "energy_above_hull_meV_per_atom": 0, "cohesive_energy_eV_per_atom": 3.82, "band_gap_eV": 3.06, "gap_is_direct": true, "least_direct_gap_eV": 3.06, "density_g_per_cm3": 7.91, "volume_Å3_per_atom": 14.87, "magnetic_order": "none", "formation_energy_with_spin_orbit_eV_per_atom": -1.031, "band_gap_with_spin_orbit_eV": 2.68, "least_direct_gap_with_spin_orbit_eV": 2.68, "dimensions_of_bonding": 3, "is_polar": true, "nearest_neighbours_Å": {"Se–O": 1.64, "Bi–O": 2.09}, "neighbours": {"Bi1 and Bi3": "8 O at 2.27 to 2.85 Å", "Bi2": "8 O (4 at 2.24 to 2.41 and 4 at 2.71 to 2.93 Å)", "Bi4": "7 O at 2.19 to 2.99 Å [2 more O at 3.58 to 3.69 Å]", "Bi5": "7 O (4 at 2.21 to 2.39 and 3 at 2.69 to 2.74 Å)", "Bi6": "7 O (4 at 2.14 to 2.39 and 3 at 2.89 to 2.94 Å) [1 more O at 3.08 Å]", "Bi7": "6 O (3 at 2.09 to 2.16, 2 at 2.53 to 2.64 and 1 at 3.00 Å) [1 more O at 3.32 Å]", "Se1, Se2 and Se3": "4 O at 1.64 to 1.66 Å [SeO₄ tetrahedron, angles 103 to 122°]", "O1, O2 and O8": "4 Bi at 2.26 to 2.47 Å", "O3, O4, O5, O6, O10, O11 and O14": "1 Se at 1.65 to 1.66 Å and 2 Bi at 2.62 to 2.93 Å", "O7": "4 Bi (3 at 2.24 to 2.31 and 1 at 2.65 Å)", "O9": "1 Se at 1.64 Å and 2 Bi at 2.75 and 2.99 Å", "O12 and O16": "3 Bi at 2.09 to 2.38 Å", "O13": "4 Bi at 2.23 to 2.39 Å", "O15": "1 Se at 1.66 Å and 3 Bi (1 at 2.64, 1 at 2.73 and 1 at 3.00 Å)", "O17": "1 Se at 1.66 Å and 2 Bi at 2.53 and 2.89 Å", "O18": "4 Bi (3 at 2.14 to 2.39 and 1 at 2.90 Å)", "O19": "4 Bi (3 at 2.16 to 2.34 and 1 at 2.94 Å)"}, "shortest_distances_of_other_pairs_Å": {"Bi–Bi": 3.46}, "lowest_mixture_of_other_formulas": [{"formula": "Bi10O12(SeO4)3", "space_group": "C2", "share_of_atoms": 0.865, "formation_energy_eV_per_atom": -1.18, "structure_is_by_analogy": true}, {"formula": "Bi2O(SeO4)2", "space_group": "P-1", "share_of_atoms": 0.135, "formation_energy_eV_per_atom": -0.986, "structure_is_by_analogy": true}], "energy_above_that_mixture_meV_per_atom": 0}, "structure": {"cell": {"a": 35.095, "b": 5.72, "c": 8.316, "beta": 101.44}, "sites": [["Bi", "4c", 0.0262, 0.0028, 0.3217], ["Bi", "4c", 0.0513, 0.499, 0.6129], ["Bi", "4c", 0.1021, 0.4945, 0.2621], ["Bi", "4c", 0.1314, 0.9895, 0.5538], ["Bi", "4c", 0.1788, 0.0031, 0.2172], ["Bi", "4c", 0.2107, 0.5707, 0.5323], ["Bi", "4c", 0.2441, 0, 0.8178], ["Se", "2a", 0, 0.4949, 0], ["Se", "4c", 0.0796, 0.0038, 0.938], ["Se", "4c", 0.1682, 0.5238, 0.893], ["O", "2b", 0, 0.2317, 0.5], ["O", "2b", 0, 0.7249, 0.5], ["O", "4c", 0.0132, 0.3366, 0.8538], ["O", "4c", 0.0356, 0.6575, 0.1016], ["O", "4c", 0.0443, 0.8658, 0.8116], ["O", "4c", 0.0669, 0.1319, 0.0991], ["O", "4c", 0.0732, 0.2731, 0.4307], ["O", "4c", 0.0778, 0.7592, 0.4444], ["O", "4c", 0.0967, 0.1939, 0.823], ["O", "4c", 0.1139, 0.8183, 0.0203], ["O", "4c", 0.1344, 0.5819, 0.7304], ["O", "4c", 0.1479, 0.2227, 0.3695], ["O", "4c", 0.1519, 0.7395, 0.3828], ["O", "4c", 0.1575, 0.4089, 0.0602], ["O", "4c", 0.1938, 0.7643, 0.9525], ["O", "4c", 0.1997, 0.9244, 0.6181], ["O", "4c", 0.1992, 0.3426, 0.8296], ["O", "4c", 0.2295, 0.7376, 0.3308], ["O", "4c", 0.232, 0.2197, 0.3066]], "relaxed_in": "r²SCAN", "before_relaxation": {"source": "a guess, made by putting other elements into another crystal's structure, and relaxing or resizing it with learned potentials", "space_group": "C2", "cell": {"a": 35.211, "b": 5.738, "c": 8.342, "beta": 101.53}, "sites": [["Bi", "4c", 0.026, 0, 0.3198], ["Bi", "4c", 0.0511, 0.4949, 0.6114], ["Bi", "4c", 0.1018, 0.4918, 0.2606], ["Bi", "4c", 0.131, 0.9866, 0.552], ["Bi", "4c", 0.1786, 0.0019, 0.2181], ["Bi", "4c", 0.2106, 0.5709, 0.5328], ["Bi", "4c", 0.244, 0.0021, 0.8166], ["Se", "2a", 0, 0.492, 0], ["Se", "4c", 0.0797, 0.0015, 0.9385], ["Se", "4c", 0.1687, 0.5272, 0.8935], ["O", "2b", 0, 0.2268, 0.5], ["O", "2b", 0, 0.72, 0.5], ["O", "4c", 0.013, 0.3338, 0.8535], ["O", "4c", 0.0355, 0.6544, 0.1019], ["O", "4c", 0.0446, 0.8619, 0.8131], ["O", "4c", 0.0669, 0.1316, 0.0984], ["O", "4c", 0.0727, 0.2694, 0.4282], ["O", "4c", 0.0773, 0.7555, 0.443], ["O", "4c", 0.0968, 0.1894, 0.8222], ["O", "4c", 0.1142, 0.8192, 0.0241], ["O", "4c", 0.1344, 0.586, 0.7333], ["O", "4c", 0.1476, 0.2219, 0.3691], ["O", "4c", 0.1516, 0.7375, 0.3822], ["O", "4c", 0.1583, 0.4052, 0.0586], ["O", "4c", 0.1939, 0.7672, 0.9568], ["O", "4c", 0.199, 0.9227, 0.6189], ["O", "4c", 0.2, 0.3535, 0.826], ["O", "4c", 0.2295, 0.7394, 0.3319], ["O", "4c", 0.2322, 0.2201, 0.3058]]}}, "notes_on_the_results": {"notes": ["Through its 6 to 8 O, each Bi shares edges with 4 to 8 Bi, and corners with 0 to 5 Bi and 1 to 4 Se. Through their 4 O, Se1 and Se2 each share corners with 8 Bi. Through its 4 O, Se3 shares corners with 9 Bi.", "The relaxed crystal is itself among the listed phases, one built by analogy with a form of Bi₁₄Mo₅O₃₆.", "No moments survive from a start with parallel spins.", "The band gap is direct, at the zone-boundary point k = (1, 0, −0.5). The valence bands are as high at a point near k = (0.43, 0, −0.4), to within 0.01 eV. Here k is in the reciprocal axes of the conventional cell.", "Its band edges weren't searched for again with spin–orbit coupling, so its gap with that may be too wide.", "Without spin–orbit coupling, a wide gap in r²SCAN of an oxide of Bi is typically within about 10% of the measured edge of absorption."]}, "run_times": {"relaxation_and_ground_state": ["The learned potential PET-MAD, first guess at the structure, which DFT may not use (55 atoms): 18 s on 4 vCPUs (AMD EPYC).", "r²SCAN single point, 2 runs (55 atoms, 15 k-points): 17 s and 34 s (spin-polarised) on 16 vCPUs (AMD EPYC).", "r²SCAN relaxation, 2 runs (55 atoms): 58 s (15 k-points, 10 steps) and 62 s (60 k-points, 2 steps) on 16 vCPUs (AMD EPYC).", "r²SCAN single point with band energies, 3 runs (55 atoms, 15 k-points): from 36 s (bands at 22 k-points) to 58 s (bands at 38 k-points) on 16 vCPUs (AMD EPYC), summing to 2.2 min.", "r²SCAN+SOC single point with band energies (55 atoms, 15 k-points, bands at 11 k-points): 2.4 min on 16 vCPUs (AMD EPYC).", "Together these used 2.0 vCPU-hours."]}}